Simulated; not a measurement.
{"series": "On the (110) face of a rutile dioxide, a metal atom takes 2 OiPr", "what_changes": "the compound", "about": "These values are gathered from the members' own records, and the series may have further members that aren't given here. A pair of members is compared in the methods that have both. The methods disagree on it if two put it in opposite orders, each by more than any stated margin, and it's otherwise too close to tell if one is within that margin. Signs are counted likewise. A percentage is null where the mean size is within the margin. Agreement between methods doesn't show that they're right.", "quantities": [{"quantity": "the energy to take up the last ligand from its acid, in eV", "methods_and_checks": ["A model of a step in thermal atomic layer etching. Materials and reagents are varied systematically, so this pair needn't be a known or workable etch. Each value is the energy of its equation's right side less the left, so a large positive one is a very unfavourable step. What isn't in square brackets is a gas. Each gas is the one written molecule, though some would condense or form dimers, as those of Al and Ga do strongly. Plane-wave PAW DFT, with no zero-point terms. Learned potentials proposed the structures, r²SCAN+rVV10 converged them, and any other method is a single point on those. RPBE has no dispersion term, so can put a state that dispersion binds, as it does a large adsorbed molecule, far too high. This sort missed our check against whether acetylacetone etches oxide powders continuously, a little or not at all, which tests only an order. Over 9 cases, the energy of an atom's whole removal from one flat face in r²SCAN+rVV10 put 7 of 20 like pairs (35%) in the measured order, where the mark was 75% and chance gives 50%. So these energies alone don't tell which oxides an acid etches. No other acid was tested. Split afterwards, 4 of 6 pairs of one valence were right, but only 3 of the other 14. The likely reason is that these energies lack the entropy of the gas that is used up, and so favour a metal that takes more ligands. With two or more ligands on the atom, one search alone can miss a far lower form. "], "members": [{"member": "SnO₂", "note": "[Sn with 1 OiPr, 1 H] + iPrOH → [Sn with 2 OiPr, 2 H]. OiPr is isopropoxide. By a learned potential, the surface with 2 OiPr on its Sn atom and 2 H on its O atoms is metastable by about 1.8 eV. Its own record lists a doubt.", "r²SCAN+rVV10": -0.25, "HSE06-D3(BJ)": 0.0, "rev-vdW-DF2": -0.32, "RPBE": 0.49, "ωB97M-V": -0.21}, {"member": "TiO₂", "note": "[Ti with 1 OiPr, 1 H] + iPrOH → [Ti with 2 OiPr, 2 H]. OiPr is isopropoxide. By a learned potential, the surface with 2 OiPr on its Ti atom and 2 H on its O atoms is metastable by about 1.3 eV. Its own record lists a doubt.", "r²SCAN+rVV10": -0.1, "HSE06-D3(BJ)": -0.04, "rev-vdW-DF2": 0.0, "RPBE": 1.09, "ωB97M-V": -0.05}], "agreement": {"margin": 0.03, "all methods but RPBE": {"on_each_member's_sign": {"agree": 0, "disagree": 0, "too_close_to_tell": 2}, "on_each_pair's_order": {"agree": 0, "disagree": 1}}, "all methods": {"on_each_member's_sign": {"agree": 0, "disagree": 2}, "on_each_pair's_order": {"agree": 0, "disagree": 1}}, "HSE06-D3(BJ) against r²SCAN+rVV10": {"on_each_member's_sign": {"agree": 1, "disagree": 0, "too_close_to_tell": 1}, "on_each_pair's_order": {"agree": 0, "disagree": 1}, "mean_difference": 0.155, "mean_absolute_difference_as_percent_of_the_mean_size": 88.6, "mean_absolute_difference_in_changes_between_members_as_percent_of_their_mean_size": 126.7}, "rev-vdW-DF2 against r²SCAN+rVV10": {"on_each_member's_sign": {"agree": 1, "disagree": 0, "too_close_to_tell": 1}, "on_each_pair's_order": {"agree": 1, "disagree": 0}, "mean_difference": 0.015, "mean_absolute_difference_as_percent_of_the_mean_size": 48.6, "mean_absolute_difference_in_changes_between_members_as_percent_of_their_mean_size": 113.3}, "ωB97M-V against r²SCAN+rVV10": {"on_each_member's_sign": {"agree": 2, "disagree": 0}, "on_each_pair's_order": {"agree": 1, "disagree": 0}, "mean_difference": 0.045, "mean_absolute_difference_as_percent_of_the_mean_size": 25.7, "mean_absolute_difference_in_changes_between_members_as_percent_of_their_mean_size": 6.7}, "RPBE against r²SCAN+rVV10": {"on_each_member's_sign": {"agree": 0, "disagree": 2}, "on_each_pair's_order": {"agree": 1, "disagree": 0}, "mean_difference": 0.965, "mean_absolute_difference_as_percent_of_the_mean_size": 551.4, "mean_absolute_difference_in_changes_between_members_as_percent_of_their_mean_size": 300.0}}}]}